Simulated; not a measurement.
{"property": "capture of carriers at a defect's level", "host": "rutile GeO₂", "formula": "GeO2", "space_group": "P4_2/mnm", "defect": "Cr on a site of Ge", "symbol": "Cr_Ge", "level": "(0/-1)", "series": ["Capture at the levels of Cr_Ge in rutile GeO₂", "Capture at the (0/-1) level of Cr_Ge in rutile GeO₂, alone and with a neighbouring defect", "Capture at the (0/-1) level of defects on a site of Ge in rutile GeO₂", "Capture at the (0/-1) level of Cr on a cation's site, in several hosts"], "method": "Every value is calculated by DFT, and not measured, in our plane-wave PAW DFT code. Each is under its method's name: the screened hybrid HSE06; DD-r²SCAN, which is r²SCAN with a share of 1/ε∞ = 0.249 of unscreened exact exchange; the middle-range hybrid HISS; or plain r²SCAN, whose gap is too narrow. The cell has 144 sites, on r²SCAN's lattice, with one mean-value k-point and smooth cutoffs centred on 510 eV (HSE06 and HISS) and 540 eV (DD-r²SCAN and r²SCAN). Each charge's start came from a search of many sites, shapes and spins in r²SCAN and HSE06. HSE06 relaxed those starts. To find two states that a downhill path joins, one charge's structure is then given the other charge and relaxed. Each method relaxed both states at those spins, and followed each along the line through the minima, with closed shells kept unpolarised. Lower electronic states were searched for at both minima's structures, and not at the other points. The points take a looser SCF tolerance than the default, which moved a test's energy by under 0.2 meV. Where the carrier leaves its orbital on the defect, the difference of the two curves is extended as a straight line. Levels have Kumagai and Oba's correction (Phys. Rev. B 89, 195205), and count from that method's own band edges. The ions beyond the cell are added, as a second vibration that a point charge displaces, to the relaxation energies, Huang–Rhys factors, light, barriers and cross-sections. Cross-sections follow Alkauskas, Yan and Van de Walle (Phys. Rev. B 90, 075202), on each method's anharmonic curves. All take HSE06's electron–phonon coupling with the bands within 26 meV of the edge, uncorrected for the cell's charge, and a point charge's Sommerfeld factor at HSE06's harmonic mean mass. That analysis is by our own code. There is no spin–orbit coupling, dispersion term, vibrational entropy or narrowing of the gap by vibrations.", "lab_check": {"result": "This kind missed most of the marks that were set before it was compared with measurements. Only its levels passed. The figures are HSE06's, mostly for Si, Ge and GaN, and no gate oxide or silicon nitride was checked.", "levels": "Passed in HSE06 and DD-r²SCAN, and missed in the other two. 55 of 57 were found, and missed by 0.13 eV on average (10% of the gap), and by up to 0.67. DD-r²SCAN's missed by 0.13, HISS's by 0.18 and r²SCAN's by 0.28. Differences within a host missed by 0.14 eV, which is 90% of their mean size, though those over 0.2 eV had the right sign in 93% of pairs. The only three in oxides (Ga₂O₃ and ZnO) were all about 0.4 eV too shallow (34 to 71% of their depth). HSE06's gaps of GaN and AlN are 8% too narrow, and the other hybrids' 5 to 16% too wide. Oxides' gaps may be further off.", "relaxation_energies": "Missed. 20 were too large by 0.17 eV on average (53% of the measured mean), as an offset and not a factor, and the other hybrids' were larger still. In GaN about 0.07 eV of that comes from how the measured ones are defined. Changes within a host were good to 28%, and those over 0.1 eV had the right sign in 96% of pairs. Ten phonon energies were 37% too low, largely as they leave out the ions beyond the cell.", "light": "Missed. All 16 energies were too low, by 0.45 eV on average (17%; DD-r²SCAN's missed by 12% and HISS's by 11%) and by up to 1.3 in ZnO, though changes over 0.2 eV within a host all had the right sign. Ten widths in GaN were within 11% on average, but their order was unreliable.", "cross_sections": "Missed badly. 30 of 44 got a value. The 16 that release under three times their relaxation energy were off by a median factor of 10, and by up to 10⁵. The other 14 were off by a median factor of about 6,000, and by up to 10¹⁰ or more, nearly all too low, as were all 7 at attractive centres.", "barriers": "Missed. The cross-sections' own had a value for only 11, which missed by 0.02 eV on average, or as much as their size. Of the 16 classical barriers on the curves, 8 were under 0.1 eV, and the rest were 0.12 to 2.3 eV. So a high barrier or a small cross-section here doesn't show that the real capture is slow."}, "known_error": "A random sample, of 69 levels of 25 defects, was repeated in HSE06 in a cell about twice as large, at one k-point. In gaps over 2 eV the levels moved by 0.3% of the gap on average, the relaxation energies by 1.5% of their mean and the barriers by 5% of theirs. In narrower gaps those were 1.3%, 7% and 27%, the last mostly in a few cases. Cross-sections typically moved under twofold, but at worst by over 10⁵ (in Ge). By the later, fuller set of those repeats, about one in nine distances between the minima, and one in seven Huang–Rhys factors, moved by 10% or more. Searching 26 crossings in all coordinates changed their barriers by about 20% of their mean, and lowered 5 by over 0.1 eV. In a small cell, VASP's HSE06 repeated 172 sums of the two relaxation energies to 0.3% of their mean in the wider gaps, and to 0.5% in the narrower. In one more it ended in another electronic state, and was 55% higher. A barrier that rests on an extended curve is rough. Searching 47 defects again, with three times the random moves, found a state that was over 0.1 eV lower at 5 of their 154 stable charges (3%), all in oxides.", "definitions": "Q is the mass-weighted distance along the straight line from the higher charge's minimum (x = 0) to the lower's (x = 1). A charge's relaxation energy is its energy at the other's structure above its own minimum. Its phonon energy is from the cell's curvature along Q about that minimum, and its Huang–Rhys factor counts the phonons in its relaxation. A barrier on the curves is the least classical energy at which the two states meet, with the carrier at its band's edge. Tunnelling or a crossing off the line can make a real activation energy far lower, and a repulsive centre's field adds to it. Marcus's is (released − λ)²/4λ, for the mean relaxation energy λ, where the two are within twofold. A capture is inverted if it releases more than the final charge's relaxation energy. Light's energies are vertical ones, between the level and that band's edge. They're given where they lie in the gap and both charges keep the carrier on the defect, and don't show that it glows. A width is at half height, for a Gaussian. It takes one vibration along the line for all those in the cell, and so is narrower than they would give wherever soft and stiff ones both take part. A cross-section is for direct capture by many phonons alone, into one final structure, and is the coefficient over √(3kT/m), with the density-of-states mass. It leaves out capture through excited or hydrogen-like states, other vibrations, Auger capture and light, so a real one can be far larger. The carrier is taken to be in its band, though many oxides trap holes by themselves. A host's atom between the sites, with an empty site beside it, has sometimes just swung aside by about 1 Å, with its bonds whole. A small v is a vacancy.", "band_gap_eV": {"HSE06": 3.77, "DD-r²SCAN": 5.0, "HISS": 5.04, "r²SCAN": 2.5}, "level_above_valence_band_eV": {"HSE06": 1.54, "DD-r²SCAN": 1.74, "HISS": 1.68, "r²SCAN": 1.12}, "distance_between_the_minima_u½Å": {"HSE06": 0.88, "DD-r²SCAN": 0.91, "HISS": 0.94, "r²SCAN": 0.82}, "longest_move_of_an_atom_Å": {"HSE06": 0.07, "DD-r²SCAN": 0.07, "HISS": 0.08, "r²SCAN": 0.06}, "part_of_each_relaxation_energy_from_ions_beyond_the_cell_eV": 0.32, "states": [{"charge": 0, "net_spin_μB": 2, "structure_in_HSE06": "One Cr lies on a 6-fold site of Ge, with 6 O at 1.89 to 1.90 Å.", "relaxation_energy_eV": {"HSE06": 0.86, "DD-r²SCAN": 0.9, "HISS": 0.95, "r²SCAN": 0.76}, "phonon_energy_meV": {"HSE06": 77, "DD-r²SCAN": 77, "HISS": 78, "r²SCAN": 74}, "Huang_Rhys_factor": {"HSE06": 11.0, "DD-r²SCAN": 11.0, "HISS": 12.0, "r²SCAN": 9.4}}, {"charge": -1, "net_spin_μB": 3, "structure_in_HSE06": "One Cr lies on a 6-fold site of Ge, with 6 O at 1.94 to 1.97 Å.", "relaxation_energy_eV": {"HSE06": 0.88, "DD-r²SCAN": 0.93, "HISS": 0.97, "r²SCAN": 0.78}, "phonon_energy_meV": {"HSE06": 77, "DD-r²SCAN": 78, "HISS": 78, "r²SCAN": 76}, "Huang_Rhys_factor": {"HSE06": 11.0, "DD-r²SCAN": 11.0, "HISS": 12.0, "r²SCAN": 9.6}}], "electron_capture": {"reaction": "Cr_Ge(0) + e⁻ → Cr_Ge(-1)", "centre": "neutral", "energy_released_eV": {"HSE06": 2.23, "DD-r²SCAN": 3.26, "HISS": 3.36, "r²SCAN": 1.38}, "Marcus's_barrier_eV": {"HSE06": 0.53, "DD-r²SCAN": 1.51, "HISS": 1.49, "r²SCAN": 0.12}, "emitted_light_eV": {"HSE06": 1.35, "DD-r²SCAN": 2.34, "HISS": 2.38, "r²SCAN": 0.6}, "its_width_at_0_K_eV": {"HSE06": 0.64, "DD-r²SCAN": 0.66, "HISS": 0.67}, "absorbed_light_that_frees_the_carrier_eV": {"HSE06": 3.09, "DD-r²SCAN": 4.17, "HISS": 4.31, "r²SCAN": 2.14}, "doubts_on_the_cross_section": "The coupling along the line is very weak, as it is where symmetry forbids it, so other vibrations, or a band just past the edge, may carry the capture.", "direct_multiphonon_cross_section_at_300_K_cm²": {"HSE06": "under 1e-24", "DD-r²SCAN": "under 1e-24", "HISS": "under 1e-24", "r²SCAN": "under 1e-24"}, "in_HSE06": {"coupling_eV_per_u½Å": 0.0, "coupling_taken_at": "Cr_Ge(-1)", "Sommerfeld_factor_at_300_K": 1.0}}, "hole_capture": {"reaction": "Cr_Ge(-1) + h⁺ → Cr_Ge(0)", "centre": "attractive", "energy_released_eV": {"HSE06": 1.54, "DD-r²SCAN": 1.74, "HISS": 1.68, "r²SCAN": 1.12}, "barrier_rests_on_an_extended_curve_in": "r²SCAN", "barrier_on_the_curves_eV": {"r²SCAN": 0.05}, "Marcus's_barrier_eV": {"HSE06": 0.13, "DD-r²SCAN": 0.18, "HISS": 0.13, "r²SCAN": 0.04}, "emitted_light_eV": {"HSE06": 0.68, "DD-r²SCAN": 0.83, "HISS": 0.73, "r²SCAN": 0.37}, "its_width_at_0_K_eV": {"DD-r²SCAN": 0.63}, "absorbed_light_that_frees_the_carrier_eV": {"HSE06": 2.42, "DD-r²SCAN": 2.66, "HISS": 2.66, "r²SCAN": 1.91}, "doubts_on_the_cross_section": "An attractive centre often captures much faster through its hydrogen-like states.", "direct_multiphonon_cross_section_at_300_K_cm²": {"HSE06": 2.5e-15, "DD-r²SCAN": 1e-15, "HISS": 2.4e-15, "r²SCAN": 1.1e-14}, "its_range_among_the_hybrids_in_decades": 0.4, "in_HSE06": {"coupling_eV_per_u½Å": 0.034, "coupling_taken_at": "Cr_Ge(0)", "Sommerfeld_factor_at_300_K": 14.0, "coefficient_at_300_K_cm³_per_s": 2.6e-08, "cross_section_cm²": {"150 K": 4.4e-15, "450 K": 2.2e-15}, "its_activation_energy_near_300_K_eV": -0.01}}, "agreement_between_methods": {"the_level_lies": {"in the gap's lower half": "HSE06, DD-r²SCAN, HISS and r²SCAN"}, "the_lower_barrier_on_the_curves_is": {"the hole's": "HSE06, DD-r²SCAN, HISS and r²SCAN"}, "the_electron's_capture_is": {"inverted": "HSE06, DD-r²SCAN, HISS and r²SCAN"}, "the_hole's_capture_is": {"inverted": "HSE06, DD-r²SCAN, HISS and r²SCAN"}, "range_of_λ_among_the_hybrids_as_percent_of_its_mean": 10}, "atoms_in_HSE06": {"orbital_that_takes_the_carrier": "By Löwdin's projections at x = 0.5 and one k-point, which can make like atoms differ, it has 72% on Cr1 (mostly d), 6% on O6 (mostly p) and 6% on O5 (mostly p), and 0% on the half of the atoms that is furthest from the defect.", "bonds_and_near_distances_that_change_most_Å_from_0_to_-1": ["O5–Cr1 1.896 → 1.965", "O6–Cr1 1.896 → 1.965", "O5–Ge4 1.889 → 1.837", "Ge1–O5 1.889 → 1.837", "O6–Ge3 1.889 → 1.837", "O6–Ge2 1.889 → 1.837"], "columns": "atom | place at x = 0, in Å from the defect's middle | move to x = 1, in Å | moments at x = 0 and 1, in μB | Bader charges likewise", "nearest_atoms": ["Cr1 | 0.00 0.00 0.00 | 0.00 0.00 0.00 | 1.90 2.73 | 2.21 1.96", "O1 | -0.86 -0.86 -1.45 | -0.02 -0.02 -0.05 | 0.02 0.03 | -1.25 -1.31", "O2 | 0.86 0.86 1.45 | 0.02 0.02 0.05 | 0.02 0.03 | -1.25 -1.31", "O3 | 0.86 0.86 -1.45 | 0.02 0.02 -0.05 | 0.02 0.03 | -1.25 -1.31", "O4 | -0.86 -0.86 1.45 | -0.02 -0.02 0.05 | 0.02 0.03 | -1.25 -1.31", "O5 | 1.34 -1.34 0.00 | 0.05 -0.05 0.00 | -0.02 0.03 | -1.24 -1.30", "O6 | -1.34 1.34 0.00 | -0.05 0.05 0.00 | -0.02 0.03 | -1.24 -1.30", "Ge1 | 2.21 -2.21 1.44 | 0.00 0.00 -0.01 | 0.00 0.00 | 2.63 2.63", "Ge2 | -2.21 2.21 -1.44 | 0.00 0.00 0.01 | 0.00 0.00 | 2.63 2.63", "Ge3 | -2.21 2.21 1.44 | 0.00 0.00 -0.01 | 0.00 0.00 | 2.63 2.63", "Ge4 | 2.21 -2.21 -1.44 | 0.00 0.00 0.01 | 0.00 0.00 | 2.63 2.63"]}, "curves_in_HSE06": {"columns": "x | Q in u½Å | the cell's energy in eV above its own minimum, of Cr_Ge(0) | of Cr_Ge(-1). Brackets mark a point that the curve leaves out, as one charge's electrons are changing their state there or before it, and a dash one that wasn't obtained.", "points": ["-2.13 | -1.88 | 2.607 | 5.571", "-1.58 | -1.39 | 1.405 | 3.748", "-1.04 | -0.92 | 0.604 | 2.339", "-0.51 | -0.45 | 0.142 | 1.272", "0.00 | 0.00 | 0.000 | 0.557", "0.25 | 0.22 | 0.034 | 0.313", "0.50 | 0.44 | 0.135 | 0.139", "0.75 | 0.66 | 0.303 | 0.035", "1.00 | 0.88 | 0.537 | 0.000", "1.50 | 1.33 | 1.200 | 0.140", "2.04 | 1.80 | (2.054) | 0.600", "2.59 | 2.29 | – | 1.400", "3.17 | 2.80 | – | 2.601"]}, "host_crystal": {"primitive_cell_Å": ["0.0000 0.0000 2.8701", "4.4116 0.0000 0.0000", "0.0000 4.4116 0.0000"], "supercell_matrix": [[3, 0, 2], [-3, 2, 0], [-3, 0, 2]], "nearest_image_Å": 12.3, "means_over_directions_in_r²SCAN": {"optical_permittivity": 4.02, "static_permittivity": 13.1, "mean_longitudinal_optical_phonon_meV": 91}, "masses_of_one_band_and_valley_in_HSE06": {"electron": {"density_of_states": 0.27, "harmonic_mean": 0.27}, "hole": {"density_of_states": 1.3, "harmonic_mean": 1.3}}}, "run_times": ["HSE06 relaxation and search for lower electronic states in our DFT code, 3 runs (144 atoms): 22 to 45 s each on one H100.", "HSE06 in our DFT code: both charges' relaxations, the points of both curves, and the searches for lower electronic states (144 atoms): 191 s on one H100.", "HSE06 relaxation of the perfect supercell, and band edges in the primitive cell, in our DFT code (144 atoms): 15 s on one H100.", "HSE06 electron–phonon couplings with the band edges in our DFT code (144 atoms): 138 s on one H100.", "DD-r²SCAN in our DFT code: both charges' relaxations, the points of both curves, and the searches for lower electronic states (144 atoms): 233 s on one H100.", "DD-r²SCAN relaxation of the perfect supercell, and band edges in the primitive cell, in our DFT code (144 atoms): 16 s on one H100.", "HISS in our DFT code: both charges' relaxations, the points of both curves, and the searches for lower electronic states (144 atoms): 323 s on one H100.", "HISS relaxation of the perfect supercell, and band edges in the primitive cell, in our DFT code (144 atoms): 26 s on one H100.", "r²SCAN in our DFT code: both charges' relaxations, the points of both curves, and the searches for lower electronic states (144 atoms): 762 s on 32 vCPUs (AMD EPYC 9755).", "r²SCAN relaxation of the perfect supercell, and band edges in the primitive cell, in our DFT code (144 atoms): 33 s on 32 vCPUs (Intel Xeon)."]}